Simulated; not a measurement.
{"formula": "Ag6AtCl5", "space_group": "C2/m", "property": "effective masses", "method": {"name": "r²SCAN without spin–orbit coupling or phonons, as the bare bands' conductivity masses, averaged over each edge's carriers at 300 K", "program": "The DFT code and BoltzTraP2 26.3.1", "known_error": "Without spin–orbit coupling, masses in compounds of Tl, Pb, Bi, Po or At can be far off, and in our tests on two lead chalcogenides were about four times the measured ones or more."}, "notes": ["A carrier's mass is the harmonic mean over directions.", "The distance to the next band is the least at one k-point, among the states within 0.1 eV of the edge.", "Spin–orbit coupling on its heavy atoms can change the masses markedly.", "Coordinates of k are in the reciprocal axes of the conventional cell.", "The remaining notes are on the crystal's structure and ground state.", "Nearly all the compounds of At from which the hull is built are copies of like elements' compounds, so a missing competing phase is likelier than usual.", "Spin–orbit coupling, left out unless a result names it, is strong in At. In our r²SCAN tests it raised four astatides' formation energies by 0.2 eV per At atom, lowered KAtF₄'s by as much, and narrowed the astatides' gaps by up to 0.9 eV.", "r²SCAN puts Cu's and Ag's filled d levels too high, so such a compound's gap is typically 1 to 2 eV too narrow, and can close.", "With spin–orbit coupling a gap in r²SCAN is usually too narrow, so it needn't be nearer the real one than the gap without."], "values": {"electron_mass_mₑ": 0.24, "electron_density_of_states_mass_mₑ": 0.24, "effective_density_of_conduction_states_at_300_K_per_cm3": 2.9e+18, "conduction_bottom_at": "Γ", "distance_to_the_next_conduction_band_eV": 2.73, "hole_mass_mₑ": 0.96, "hole_masses_by_direction_mₑ": {"at 10° from [101]": 0.65, "at 10° from [10−1]": 0.86, "along b": 2.3}, "hole_density_of_states_mass_mₑ": 2.0, "effective_density_of_valence_states_at_300_K_per_cm3": 7e+19, "valence_top_at": "zone-boundary point k = (0, 1, 0)", "distance_to_the_next_valence_band_eV": 0.05}, "structure": {"cell": {"a": 6.975, "b": 12.049, "c": 6.948, "beta": 109.34}, "sites": [["Ag", "4i", 0.2684, 0, 0.7386], ["Ag", "8j", 0.2364, 0.3217, 0.7436], ["At", "2a", 0, 0, 0], ["Cl", "2d", 0, 0.5, 0.5], ["Cl", "4g", 0, 0.3348, 0], ["Cl", "4h", 0, 0.169, 0.5]], "relaxed_in": "r²SCAN", "starting_structure": "a guess, made by putting other elements into another crystal's structure, with its cell estimated from like compounds, by learned potentials and a fit to DFT's volumes"}, "ground_state": {"method": "r²SCAN", "program": "dft", "energy_above_hull_meV_per_atom": 21, "magnetic_order": "none"}, "run_times": {"this_property": ["r²SCAN single point with band energies, 6 runs (12 atoms, 36 k-points): from 9 s (bands at 64 k-points) to 53 s (bands at 320 k-points) on 16 vCPUs, summing to 3.2 min.", "BoltzTraP2, band interpolation and Boltzmann transport (12 atoms, 4 bands, 705 irreducible k-points): 40 s on 4 vCPUs (Intel Xeon).", "Together these used 54 vCPU-minutes."]}}